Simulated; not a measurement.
{"material": "amorphous SiO₂/largely crystalline HfO₂ with an oxide layer of 50% Sc and 50% Ta, at 10.9×10¹⁴ cations/cm²", "family": "thinner and thicker dipole layers between amorphous silica and largely crystalline hafnia", "design": {"dopant": "Ta", "codopant": "Sc", "share": 50, "cations": 12}, "added_cations_1e14_per_cm2": {"Sc": 5.44, "Ta": 5.44}, "method": "Learned potentials made this structure. NEP89 quenched the two films, and PET-MAD relaxed them, and then, with every mass set to 25 u, melted the middle of the stack at 5000 K, held it at 3200 K for 4.5 ps, cooled it to 1400 K in 9 ps and then to 100 K, and relaxed it. r²SCAN at 500 eV (PAW, Γ point, dipole correction) then relaxed it for up to 12 steps, towards 0.12 eV/Å. Atoms tagged 0 stayed where the potentials put them, and those tagged 2 moved as one body. The undoped stacks' and crystalline oxides' values were calculated beforehand in the DFT code, with the same PAW files. A threshold shift is the vacuum step of a blank, which is the same stack with a layer of HfO₂, less this stack's. The blank's layer has as many cations as this one. What HSE06 adds to the blank is taken from a blank with eight. No cell was tested for whether bonds still join the silica to the hafnia.", "check_against_measurements": "At this dose the method failed its check. With La, Al and Y, mean shifts from the blank were 0.37 V off, where predicting no shift gives 0.29, though the three came out in the measured order. From the stack with no layer, which wasn't the check's zero, they were 0.20 V off. The measured values were interpolated or scaled from other doses, and the other elements and quantities are unchecked at this one. Measured with Sc alone, in other stacks: −0.05 V for a whole film of its oxide, with fixed charge taken out (Adachi et al., ECS Transactions 11(4), 157, 2007). Measured with Ta alone, in other stacks: about +0.1 V from a cap of unknown dose (Sato et al., VLSI Symposium 2008).", "limits": "There is no silicon channel, gate metal or fixed charge, and the layer was put at the interface by hand. The potentials have no explicit long-range electrostatics. PET-MAD's energies favour large dipoles more than r²SCAN's do, so it probably exaggerates differences between layers. The slab's free faces can set its gap. The melt's height is fixed by an assumed volume for each oxide, which the added thickness mostly repeats.", "note": "This is one small glass. Its step scatters from glass to glass by 0.6 to 1.2 V, depending on the layer, so only the mean of many is a prediction. A state's shares are as the DFT code divides it among the atoms, and another division would give other shares.", "zero_of_the_shifts": "The blank only adds HfO₂ to HfO₂, which should shift nothing, yet its vacuum step lies 0.41 ± 0.05 V from that of the stack with no layer, for an unknown cause. So the zero of these shifts is unsure by about that much, and those from the blank were mostly more negative than the measured ones. This layer's mean shift is negative from the blank and positive from the stack with no layer, so the calculation doesn't show which way it moves a threshold.", "threshold_shift_of_all_cells_V": {"mean": -0.111, "standard_error": 0.075, "cells": 128, "mean_from_the_stack_with_no_layer": 0.299}, "r2SCAN": {"vacuum_step_hafnia_less_silica_eV": -1.155, "slab_gap_eV": 4.239, "highest_filled_state_shares": {"O": 0.95, "Si": 0.0, "Hf": 0.04, "Sc": 0.0, "Ta": 0.0}, "lowest_empty_state_shares": {"O": 0.33, "Si": 0.01, "Hf": 0.02, "Sc": 0.02, "Ta": 0.62}, "threshold_shift_V": 1.061, "largest_force_left_eV_per_angstrom": 0.109, "dopants": {"Sc": {"effective_coordination_number": 4.4, "oxygen_bond_angstrom": 2.032, "share_of_its_oxygens_on_Si": 0.38, "share_of_its_oxygens_on_Hf": 0.21}, "Ta": {"effective_coordination_number": 4.21, "oxygen_bond_angstrom": 1.887, "share_of_its_oxygens_on_Si": 0.09, "share_of_its_oxygens_on_Hf": 0.27}}, "Si_O_Si_bridges": 42, "oxygens_on_one_Si": 11, "O_O_bonds": 0}, "HSE06_on_that_structure": {"vacuum_step_hafnia_less_silica_eV": -1.298, "slab_gap_eV": 5.362}, "structure_from_the_learned_potentials": {"cell_angstrom": [10.5, 10.5, 31.0], "elements": "O O O O Si O O Si O O O Si O O Si O O Si O O O O O O O O O O Si O Si O Si O O Si O Si O O O O Si O Si O O Si O O Si Si Si O O Si O O O O O Si Si O Si Si O Si Si Si O O O O O O O O O O O Hf Hf O Hf Hf O O O O O O O O O O O O O Hf O Hf O Hf O O O Hf O O O O Hf O O O O O Hf O Hf O Hf Hf Hf Hf Hf Hf Hf Hf O O O Hf Hf O O Hf O O O Hf O Hf Sc O O Sc O O Sc Ta O Ta O Ta O O O O O Ta O O O O Sc Sc O O O O O O Ta O O O Ta Sc", "tags": "101111010100111100110011010010011000100010010101010101110000000101001001112111112221212111222121222222121211122211112212112111112122122222221112111111111111111111111111111111111111", "positions_angstrom": [[1.18, 2.167, 9.798], [8.316, 8.392, 5.622], [1.491, 6.659, 11.37], [5.076, 0.894, 13.243], [0.591, 3.702, 13.547], [10.48, 5.128, 13.97], [6.318, 6.711, 5.444], [5.041, 3.65, 10.227], [1.421, 1.264, 5.698], [6.133, 0.422, 10.759], [6.534, 1.057, 6.123], [5.37, 5.598, 6.135], [3.591, 0.524, 10.566], [4.356, 4.851, 9.526], [0.725, 10.0, 13.835], [0.789, 3.653, 11.914], [9.181, 1.003, 5.764], [1.27, 0.757, 8.995], [8.233, 7.707, 15.635], [9.792, 1.511, 11.456], [0.269, 9.429, 5.898], [5.67, 9.144, 5.93], [9.011, 7.499, 12.271], [3.375, 7.243, 9.568], [2.613, 5.385, 7.739], [3.99, 6.3, 12.066], [7.86, 4.992, 8.3], [8.038, 2.604, 7.48], [2.985, 7.17, 11.186], [3.978, 0.631, 5.898], [2.709, 4.539, 6.354], [9.25, 6.244, 10.119], [6.392, 0.451, 12.381], [3.137, 3.019, 6.652], [5.168, 0.045, 8.196], [8.206, 8.943, 8.523], [1.313, 10.036, 10.05], [0.126, 0.5, 6.281], [1.202, 4.577, 5.762], [2.591, 0.856, 8.068], [4.404, 9.442, 15.626], [9.595, 8.329, 7.944], [6.825, 8.054, 6.205], [7.574, 1.511, 12.798], [2.78, 1.459, 6.567], [5.018, 2.334, 9.359], [8.992, 4.563, 5.96], [8.202, 7.228, 10.87], [10.44, 6.802, 5.97], [5.66, 3.767, 11.633], [10.389, 5.257, 6.443], [2.427, 10.104, 11.266], [3.793, 6.082, 8.579], [1.677, 0.113, 12.632], [9.434, 3.617, 10.007], [9.17, 1.425, 12.946], [3.939, 5.173, 5.467], [8.042, 10.459, 7.957], [7.034, 8.044, 7.834], [0.086, 0.824, 7.894], [4.993, 6.322, 7.536], [9.786, 8.22, 6.329], [7.77, 4.099, 6.95], [8.146, 8.687, 10.104], [9.235, 4.966, 9.169], [4.951, 0.714, 9.686], [6.305, 4.276, 6.292], [5.329, 0.082, 6.573], [0.062, 2.766, 10.787], [7.97, 1.132, 6.845], [10.423, 5.112, 8.077], [3.123, 8.724, 11.641], [4.651, 3.587, 21.877], [9.897, 1.827, 20.029], [5.773, 7.09, 25.502], [9.93, 7.057, 21.923], [7.467, 5.31, 20.008], [7.31, 1.553, 19.672], [1.925, 7.234, 21.327], [9.965, 8.819, 19.965], [8.535, 1.838, 23.74], [1.815, 8.835, 25.128], [4.402, 0.086, 24.029], [4.645, 0.128, 21.687], [9.649, 3.588, 24.029], [6.084, 5.296, 21.462], [5.814, 5.333, 23.546], [8.692, 6.993, 18.242], [3.134, 7.248, 18.103], [7.122, 7.124, 21.698], [8.215, 7.084, 25.554], [2.963, 0.086, 25.553], [3.286, 5.337, 23.741], [1.979, 3.653, 21.64], [0.522, 7.088, 25.5], [9.972, 3.58, 21.901], [5.773, 3.586, 25.504], [0.565, 8.834, 23.543], [2.963, 3.586, 25.556], [1.815, 5.336, 25.128], [8.214, 0.085, 25.553], [7.067, 8.835, 25.13], [4.713, 5.335, 19.954], [1.816, 1.834, 25.129], [0.402, 5.032, 17.248], [0.564, 5.337, 23.542], [9.979, 0.092, 21.921], [0.721, 8.866, 21.486], [4.651, 7.094, 21.892], [3.286, 1.837, 23.74], [8.537, 8.835, 23.739], [8.535, 5.337, 23.738], [8.605, 7.026, 20.286], [1.133, 0.183, 15.249], [8.591, 3.552, 18.185], [7.223, 0.074, 21.727], [8.214, 3.588, 25.556], [5.813, 1.828, 23.546], [3.533, 6.965, 20.149], [0.563, 1.827, 23.544], [3.424, 3.645, 20.164], [7.191, 3.45, 21.625], [7.066, 1.834, 25.13], [5.99, 8.877, 21.382], [3.468, 0.387, 19.641], [0.808, 5.341, 21.411], [0.873, 1.84, 21.366], [8.676, 3.608, 20.242], [4.4, 3.587, 24.033], [6.025, 1.763, 21.393], [2.963, 7.086, 25.554], [5.814, 8.834, 23.546], [2.219, 2.036, 19.791], [9.652, 0.087, 24.027], [7.066, 5.336, 25.131], [3.286, 8.836, 23.739], [0.523, 3.588, 25.498], [4.401, 7.088, 24.03], [5.773, 0.087, 25.502], [0.522, 0.086, 25.5], [1.942, 10.392, 21.074], [8.706, 0.054, 20.253], [2.15, 5.324, 19.69], [9.652, 7.087, 24.027], [0.322, 6.739, 12.884], [10.326, 2.12, 16.648], [6.828, 9.523, 12.941], [8.17, 8.47, 13.767], [9.6, 10.45, 13.573], [1.823, 0.07, 18.14], [6.663, 0.673, 17.861], [4.902, 0.666, 15.143], [10.398, 8.929, 16.75], [9.561, 3.848, 16.724], [6.796, 6.826, 13.818], [6.679, 5.936, 15.468], [8.137, 4.703, 15.773], [4.489, 8.746, 19.82], [6.791, 9.232, 17.316], [5.741, 6.787, 16.78], [9.869, 2.584, 13.849], [2.256, 5.612, 17.486], [2.659, 5.767, 15.73], [6.497, 1.179, 15.951], [1.969, 3.412, 14.283], [5.373, 4.8, 14.698], [3.519, 3.927, 15.367], [4.818, 8.583, 17.383], [8.968, 0.023, 17.987], [4.738, 0.104, 18.066], [7.442, 8.872, 19.89], [4.71, 2.036, 19.827], [0.586, 8.416, 13.871], [9.927, 5.291, 20.023], [8.586, 8.529, 17.3], [3.772, 1.956, 15.696], [3.291, 4.094, 17.624], [6.796, 6.526, 11.067], [0.402, 0.247, 17.029], [5.719, 5.679, 12.485]]}, "structure_after_r2SCAN": {"cell_angstrom": [10.5, 10.5, 31.0], "elements": "O O O O Si O O Si O O O Si O O Si O O Si O O O O O O O O O O Si O Si O Si O O Si O Si O O O O Si O Si O O Si O O Si Si Si O O Si O O O O O Si Si O Si Si O Si Si Si O O O O O O O O O O O Hf Hf O Hf Hf O O O O O O O O O O O O O Hf O Hf O Hf O O O Hf O O O O Hf O O O O O Hf O Hf O Hf Hf Hf Hf Hf Hf Hf Hf O O O Hf Hf O O Hf O O O Hf O Hf Sc O O Sc O O Sc Ta O Ta O Ta O O O O O Ta O O O O Sc Sc O O O O O O Ta O O O Ta Sc", "tags": "101111010100111100110011010010011000100010010101010101110000000101001001112111112221212111222121222222121211122211112212112111112122122222221112111111111111111111111111111111111111", "positions_angstrom": [[1.208, 2.186, 9.771], [8.316, 8.392, 5.622], [1.491, 6.706, 11.386], [5.132, 1.052, 13.195], [0.637, 3.768, 13.498], [10.496, 5.169, 13.971], [6.318, 6.711, 5.444], [5.058, 3.675, 10.23], [1.421, 1.264, 5.698], [6.185, 0.497, 10.734], [6.534, 1.057, 6.123], [5.37, 5.598, 6.135], [3.629, 0.53, 10.56], [4.354, 4.865, 9.532], [0.779, 10.083, 13.835], [0.796, 3.724, 11.863], [9.181, 1.003, 5.764], [1.27, 0.757, 8.995], [8.162, 7.861, 15.649], [9.869, 1.52, 11.442], [0.269, 9.429, 5.898], [5.67, 9.144, 5.93], [9.044, 7.55, 12.279], [3.366, 7.252, 9.555], [2.613, 5.385, 7.739], [3.996, 6.304, 12.039], [7.86, 4.992, 8.3], [8.038, 2.604, 7.48], [2.994, 7.191, 11.176], [3.978, 0.631, 5.898], [2.709, 4.539, 6.354], [9.262, 6.24, 10.128], [6.442, 0.568, 12.353], [3.137, 3.019, 6.652], [5.168, 0.045, 8.196], [8.206, 8.943, 8.523], [1.335, 10.044, 10.053], [0.126, 0.5, 6.281], [1.202, 4.577, 5.762], [2.591, 0.856, 8.068], [4.418, 9.624, 15.549], [9.595, 8.329, 7.944], [6.825, 8.054, 6.205], [7.644, 1.61, 12.754], [2.78, 1.459, 6.567], [5.017, 2.364, 9.355], [8.992, 4.563, 5.96], [8.235, 7.242, 10.884], [10.44, 6.802, 5.97], [5.712, 3.815, 11.616], [10.389, 5.257, 6.443], [2.46, 10.124, 11.26], [3.793, 6.082, 8.579], [1.722, 0.166, 12.614], [9.434, 3.607, 9.988], [9.234, 1.481, 12.924], [3.939, 5.173, 5.467], [8.042, 10.459, 7.957], [7.034, 8.044, 7.834], [0.086, 0.824, 7.894], [4.993, 6.322, 7.536], [9.786, 8.22, 6.329], [7.77, 4.099, 6.95], [8.159, 8.691, 10.102], [9.235, 4.966, 9.169], [4.978, 0.743, 9.677], [6.305, 4.276, 6.292], [5.329, 0.082, 6.573], [0.094, 2.792, 10.758], [7.97, 1.132, 6.845], [10.423, 5.112, 8.077], [3.146, 8.74, 11.637], [4.72, 3.786, 21.814], [9.952, 2.019, 19.972], [5.85, 7.29, 25.444], [10.0, 7.259, 21.864], [7.524, 5.508, 19.957], [7.351, 1.749, 19.621], [1.984, 7.439, 21.251], [10.02, 9.016, 19.909], [8.613, 2.038, 23.682], [1.893, 9.035, 25.07], [4.479, 0.287, 23.971], [4.706, 0.324, 21.622], [9.727, 3.788, 23.971], [6.138, 5.494, 21.399], [5.891, 5.533, 23.488], [8.74, 7.172, 18.198], [3.156, 7.437, 18.041], [7.186, 7.328, 21.641], [8.292, 7.284, 25.496], [3.041, 0.286, 25.495], [3.364, 5.537, 23.683], [2.046, 3.856, 21.586], [0.6, 7.288, 25.442], [10.042, 3.774, 21.836], [5.85, 3.786, 25.446], [0.643, 9.034, 23.485], [3.041, 3.786, 25.498], [1.892, 5.536, 25.07], [8.292, 0.286, 25.494], [7.145, 9.035, 25.072], [4.767, 5.534, 19.891], [1.893, 2.034, 25.07], [0.435, 5.196, 17.192], [0.641, 5.537, 23.484], [10.042, 0.291, 21.861], [0.778, 9.069, 21.43], [4.712, 7.29, 21.822], [3.364, 2.038, 23.682], [8.615, 9.036, 23.681], [8.612, 5.537, 23.68], [8.668, 7.218, 20.241], [1.208, 0.318, 15.214], [8.661, 3.745, 18.126], [7.281, 0.264, 21.667], [8.292, 3.788, 25.498], [5.891, 2.028, 23.488], [3.587, 7.163, 20.083], [0.64, 2.027, 23.486], [3.48, 3.839, 20.11], [7.258, 3.644, 21.564], [7.144, 2.034, 25.072], [6.049, 9.069, 21.314], [3.509, 0.593, 19.597], [0.875, 5.544, 21.35], [0.924, 2.041, 21.309], [8.738, 3.809, 20.182], [4.478, 3.787, 23.974], [6.083, 1.965, 21.332], [3.041, 7.286, 25.496], [5.892, 9.034, 23.488], [2.266, 2.233, 19.737], [9.729, 0.287, 23.969], [7.144, 5.536, 25.072], [3.364, 9.036, 23.681], [0.601, 3.788, 25.44], [4.479, 7.288, 23.971], [5.851, 0.287, 25.444], [0.6, 0.286, 25.442], [2.002, 10.589, 21.028], [8.755, 0.254, 20.2], [2.206, 5.514, 19.624], [9.729, 7.287, 23.969], [0.357, 6.808, 12.918], [10.346, 2.283, 16.591], [6.872, 9.642, 12.922], [8.192, 8.575, 13.755], [9.646, 10.516, 13.581], [1.812, 0.208, 18.114], [6.661, 0.879, 17.821], [4.949, 0.844, 15.096], [10.312, 9.147, 16.617], [9.598, 4.029, 16.639], [6.8, 6.977, 13.781], [6.696, 6.14, 15.458], [8.134, 4.886, 15.745], [4.549, 8.936, 19.747], [6.765, 9.431, 17.281], [5.713, 6.966, 16.751], [9.935, 2.643, 13.813], [2.288, 5.792, 17.425], [2.664, 5.946, 15.661], [6.561, 1.321, 15.885], [2.044, 3.534, 14.193], [5.407, 4.97, 14.657], [3.555, 4.113, 15.31], [4.795, 8.779, 17.311], [8.972, 0.213, 17.965], [4.726, 0.314, 17.981], [7.493, 9.063, 19.808], [4.763, 2.234, 19.765], [0.654, 8.496, 13.872], [9.988, 5.489, 19.973], [8.555, 8.73, 17.306], [3.853, 2.163, 15.652], [3.334, 4.282, 17.547], [6.834, 6.536, 11.09], [0.419, 0.425, 16.974], [5.737, 5.725, 12.512]]}, "run_times": ["melt and quench of 2 cells with the learned potential PET-MAD, 64 runs (180 atoms): 2,666 to 7,675 s each on 4 vCPUs (AMD EPYC, Intel Xeon).", "r²SCAN relaxation, 128 runs (180 atoms): 144 to 955 s each on 16 vCPUs (AMD EPYC, Intel Xeon).", "HSE06 single point, 4 runs (180 atoms): 532 to 933 s each on 16 vCPUs (AMD EPYC)."]}